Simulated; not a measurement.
{"formula": "Mn2FeSe4", "space_group": "C2/m", "property": "relaxed structure and formation energy", "method": {"name": "r²SCAN", "program": "dft", "known_error": "On magnetic metals in our tests, it missed measured formation enthalpies by 0.08 eV per atom and volumes by 2% on average. Its competing phases and elements may have used any of our builds. Put on one zero, their energies agreed within 0.13 meV per atom in nine of ten, but about one magnetic run in fifty ended in another state."}, "notes": ["A learned potential took the relaxation's first steps, and DFT finished it. No distortion of lower symmetry was looked for, except any that an order of spins or orbitals brings, so the crystal may be unstable against one.", "The hull is built from a list of measured and predicted phases of these elements, in the same method. Most of those were relaxed by a learned potential and then loosely by DFT, which in a few left the potential's cell as it was.", "In our tests the cohesive energies of 22 transition metals missed by 0.4 eV per atom on average, and a compound carries its elements' errors in proportion.", "The states at the Fermi level are averaged over about 0.1 eV.", "A label such as Se1 counts that element's sites, in the structure's order.", "Without a U, r²SCAN can turn an insulating sulfide or selenide with moments into a metal, as r²SCAN did GaV₄S₈ in our tests, though most such metals had no gap in HSE06 either.", "r²SCAN can give a metal moments that are too large, or that the real one lacks, and can choose the wrong order."], "values": {"formation_energy_eV_per_atom": -0.669, "energy_above_hull_meV_per_atom": 36, "cohesive_energy_eV_per_atom": 3.7, "band_gap_eV": 0.0, "states_at_fermi_level_per_eV_per_atom": 0.29, "unenhanced_sommerfeld_coefficient_mJ_per_K2_per_mol_of_atoms": 0.69, "density_g_per_cm3": 5.74, "volume_Å3_per_atom": 19.9, "magnetic_order": "ferrimagnetic", "kind_of_order_is_decided_in_this_method": true, "net_moment_μB_per_formula_unit": 4.0, "dimensions_of_bonding": 3, "is_polar": false, "nearest_neighbours_Å": {"Fe–Se": 2.53, "Mn–Se": 2.54}, "neighbours": {"Mn": "6 Se at 2.54 to 2.68 Å [MnSe₆ octahedron, angles 83 to 95°]", "Fe": "6 Se (2 at 2.53 and 4 at 2.60 Å) [FeSe₆ octahedron]", "Se1": "1 Fe at 2.53 Å and 3 Mn (2 at 2.54 and 1 at 2.58 Å)", "Se2": "2 Fe at 2.60 Å and 3 Mn (1 at 2.61 and 2 at 2.68 Å)"}, "shortest_distances_of_other_pairs_Å": {"Mn–Fe": 3.09, "Mn–Mn": 3.48, "Fe–Fe": 3.68}, "lowest_mixture_of_other_formulas": [{"formula": "MnSe", "space_group": "F-43m", "share_of_atoms": 0.357, "formation_energy_eV_per_atom": -0.94, "structure_is_from": "the Materials Project"}, {"formula": "Fe4Se5", "space_group": "P4/n", "share_of_atoms": 0.321, "formation_energy_eV_per_atom": -0.429, "structure_is_from": "our own calculations"}, {"formula": "MnSe2", "space_group": "P-3m1", "share_of_atoms": 0.321, "formation_energy_eV_per_atom": -0.675, "structure_is_by_analogy": true}], "energy_above_that_mixture_meV_per_atom": 22}, "structure": {"cell": {"a": 13.262, "b": 3.683, "c": 6.431, "beta": 117.51}, "sites": [["Mn", "4i", 0.2625, 0, 0.2831], ["Fe", "2a", 0, 0, 0], ["Se", "4i", 0.1161, 0, 0.4424], ["Se", "4i", 0.3684, 0, 0.0273]], "relaxed_in": "r²SCAN", "before_relaxation": {"source": "a calculated one from the Alexandria database", "space_group": "C2/m", "cell": {"a": 12.426, "b": 3.636, "c": 6.282, "beta": 118.65}, "sites": [["Mn", "4i", 0.2591, 0, 0.2852], ["Fe", "2a", 0, 0, 0], ["Se", "4i", 0.1077, 0, 0.4403], ["Se", "4i", 0.3746, 0, 0.0289]]}}, "notes_on_the_results": {"notes": ["Through its 6 Se, Mn shares a face with 1 Fe, edges with 6 Mn, and corners with 6 Fe. Through its 6 Se, Fe shares faces with 2 Mn, edges with 2 Fe, and corners with 12 Mn.", "The formation energy is relative to antiferromagnetic δ-Mn (lower in r²SCAN than its usual form), ferromagnetic bcc Fe and trigonal Se.", "The crystal lies 36 meV per atom above another structure of this formula, one from our own calculations in space group Fd-3m. That structure has a formation energy of −0.705 eV per atom and 21.2 Å³ per atom, and is listed with 14 atoms in its primitive cell. On its own mesh of k-points, that structure's gap is zero in r²SCAN (a full calculation may find another magnetic order, and a gap that differs by about 1 eV).", "The MnSe in the mixture lies 40 meV per atom below its usual form, which is in space group Fm-3m (COD 1541251).", "The MnSe₂ in the mixture lies 46 meV per atom below a measured form, which is in space group Pa-3 (COD 1010097).", "Its electrons could fill whole bands, but these overlap the next by at least 0.83 eV."]}, "run_times": {"relaxation_and_ground_state": ["The learned potential PET-OMat, first guess at the structure, which DFT may not use (7 atoms): 16 s on 4 vCPUs (AMD EPYC).", "r²SCAN single point (7 atoms, 80 k-points, spin-polarised): 21 s on 4 vCPUs (AMD EPYC).", "r²SCAN single point, 23 runs (spin-polarised): from 7 s (7 atoms, 324 k-points, light settings) to 30 s (14 atoms, 180 k-points, light settings) on 16 vCPUs, summing to 5.5 min.", "r²SCAN relaxation, 3 runs (7 atoms, spin-polarised): from 15 s (288 k-points, 6 steps) to 37 s (648 k-points, 5 steps) on 16 vCPUs (AMD EPYC), summing to 80 s.", "r²SCAN single point with band energies, 3 runs (7 atoms, 648 k-points, spin-polarised): from 18 s (bands at 10 k-points) to 25 s (bands at 414 k-points) on 16 vCPUs (AMD EPYC), summing to 64 s.", "Together these used 2.2 vCPU-hours."]}}